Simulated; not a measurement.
{"material": "amorphous Ge₂₈Sb₁₀Se₆₂", "family": "selector and phase-change alloys", "design": {"base": "Se", "second": "Sb", "second_percent": 10, "third": "Ge", "third_percent": 28, "fourth": null, "fourth_percent": 0}, "nominal_atomic_percent": {"Ge": 28.0, "Sb": 10.0, "Se": 62.0}, "method": "One cell of this glass, which learned potentials quenched from the melt and DFT then relaxed. One cell's values scatter about the glass's. The melts were cooled under a load, which was chosen to bring six trial glasses near their measured densities. So fast a quench leaves more disorder than a real glass has, and the composition may really crystallise or unmix. VASP then calculated the cells in r²SCAN+rVV10 at one k-point, without spin. A cell counts as relaxed if no force is over 0.15 eV/Å. A learned potential proposes how the ions follow a strain or a field, and directions in which it slides are pinned. That can leave one cell's modulus a fifth too high. The moduli are Voigt's averages, an upper bound. Neighbours are counted within 0.4 Å of the sum of their covalent radii but not across four-membered rings, and their means are over the atoms. The mean bond length averages each kind of bond's median. The formation energy is from the elements' crystals and molecules, whose runs had their own cutoff and k-meshes, with no correction. The electrons' responses are plain r²SCAN's. The spectrum is of independent electrons on a finer mesh, with the empty bands raised by HSE06's shift. Tauc's line is fitted where α is 100,000 to 400,000 per cm. The index is at 1550 nm, from that spectrum alone. The index leaves out the defects' absorption, below the Tauc gap or under 0.25 eV in r²SCAN. A nearly gapless cell's index can be a fifth from the others'.", "check_against_measurements": {"summary": "Against measurements on chalcogenide films and glasses, this method's mean error, and its root-mean-square error in a change, were: density 3% low and 4% (32 cases, and 1 with no value); Young's modulus 14% low and 20% (32 cases); index 7% high and 11% (18 cases); dielectric constant κ 4% high and 24% (8 cases, and 2 with no value); Tauc gap 22% low and 29% (27 cases). Over amorphous materials of all sorts, they were 1% high and 2% for 50 bond lengths, and 1% high and 13% for 53 coordination numbers. Between like materials the Tauc gap did no better than predicting no change. There were too few cases to judge dielectric constant κ. No formation energy or thermal conductivity was compared.", "properties": {"density": {"bar": "met", "least_change_taken_as_resolved": "10%"}, "Young's modulus": {"bar": "missed, with an error in a change of 20%, against a bar of 13% and 44% for predicting no change", "least_change_taken_as_resolved": "22%"}, "refractive index": {"bar": "missed, with an error in a change of 11%, against a bar of 3.5% and 22% for predicting no change", "least_change_taken_as_resolved": "13%"}, "mean bond length": {"bar": "missed, with an error in a change of 2.7% among films, against a bar of 2% and 22% for predicting no change", "least_change_taken_as_resolved": "4%"}, "mean coordination number": {"bar": "missed, with an error in a change of 13% (15% among films), against a bar of 10% and 69% for predicting no change", "least_change_taken_as_resolved": "17%"}}, "failed": {"Tauc gap, between like materials": "an error in a change of 29%, against a bar of 9% and 24% for predicting no change"}}, "atoms_in_the_cell": {"Ge": 28, "Sb": 10, "Se": 62}, "density_g_per_cm3": 4.491, "youngs_modulus_gpa": 18.592, "mean_coordination": 2.68, "mean_bond_length_angstrom": 2.455, "formation_energy_ev_per_atom": -0.175, "static_dielectric_constant": 15.661, "refractive_index": 2.794, "tauc_gap_ev": 1.385, "bulk_modulus_gpa": 14.942, "shear_modulus_gpa": 7.192, "electronic_dielectric_constant": 7.569, "hse06_gap_between_levels_at_gamma_ev": 1.041, "failures": [], "structure_from_the_learned_potential": {"cubic_cell_side_angstrom": 14.33, "positions_angstrom": {"Ge": [[2.653, 5.705, 2.345], [7.106, 13.42, 2.284], [3.431, 11.508, 8.968], [6.933, 5.604, 3.092], [9.251, 6.521, 1.392], [8.77, 1.056, 13.246], [12.017, 12.184, 13.051], [11.9, 1.751, 4.315], [7.587, 7.366, 10.743], [1.014, 8.394, 11.745], [14.02, 11.069, 7.161], [2.555, 8.652, 1.03], [1.18, 0.355, 9.681], [5.665, 1.521, 14.096], [13.202, 12.659, 3.983], [4.525, 13.806, 11.506], [0.045, 1.598, 2.358], [4.392, 4.442, 5.909], [5.708, 11.508, 6.311], [0.675, 11.149, 0.653], [12.137, 6.996, 6.73], [10.118, 4.839, 4.466], [13.826, 0.375, 6.928], [8.416, 10.96, 3.464], [3.243, 6.253, 10.934], [11.319, 9.504, 4.986], [6.26, 4.501, 9.824], [11.769, 2.34, 11.633]], "Sb": [[13.983, 10.547, 10.585], [6.095, 1.287, 4.857], [0.023, 4.612, 9.691], [4.597, 9.016, 3.999], [2.179, 7.169, 6.725], [5.11, 0.793, 8.542], [8.884, 12.802, 12.556], [10.152, 4.74, 9.643], [2.025, 1.276, 14.047], [9.091, 9.265, 12.882]], "Se": [[6.999, 11.17, 1.519], [6.297, 6.836, 8.897], [14.246, 12.94, 13.588], [10.307, 9.694, 2.833], [11.646, 4.693, 6.293], [9.917, 2.656, 3.501], [8.006, 4.493, 1.278], [0.69, 13.642, 5.127], [3.619, 1.544, 10.858], [5.016, 14.078, 3.101], [4.861, 13.627, 13.858], [13.358, 8.254, 5.087], [12.091, 4.788, 11.416], [3.067, 10.98, 0.897], [4.7, 7.591, 6.133], [3.083, 11.938, 11.281], [6.659, 8.284, 12.696], [0.201, 2.996, 0.5], [7.677, 1.184, 1.177], [10.363, 12.485, 0.37], [3.938, 2.924, 0.446], [0.809, 2.085, 7.801], [11.042, 13.314, 11.184], [6.742, 13.705, 6.633], [13.535, 13.128, 8.643], [10.746, 2.242, 13.8], [7.94, 5.349, 5.243], [6.949, 2.294, 12.295], [11.102, 6.263, 2.877], [1.703, 9.98, 8.512], [13.431, 6.944, 8.756], [1.013, 5.853, 11.947], [13.911, 1.428, 11.56], [10.098, 8.273, 6.629], [0.389, 8.75, 14.253], [11.541, 11.854, 5.574], [12.298, 0.104, 2.515], [8.293, 5.123, 11.436], [2.765, 5.446, 8.713], [7.407, 7.795, 2.267], [11.541, 0.852, 6.431], [5.526, 10.505, 8.447], [6.446, 13.546, 10.202], [3.809, 1.922, 5.735], [10.398, 7.159, 13.803], [12.396, 9.921, 8.722], [8.907, 13.269, 3.805], [13.788, 10.758, 2.685], [7.355, 9.968, 5.374], [2.109, 8.1, 3.344], [10.146, 2.132, 9.871], [4.868, 4.911, 11.863], [12.185, 9.912, 12.558], [13.902, 2.986, 4.213], [9.492, 8.7, 10.38], [3.88, 6.87, 0.438], [3.718, 11.245, 5.035], [1.844, 0.132, 2.117], [1.984, 4.918, 5.478], [3.397, 8.556, 11.451], [4.784, 4.653, 3.354], [3.144, 13.516, 7.73]]}}, "structure_relaxed_by_dft": {"cubic_cell_side_angstrom": 14.443, "positions_angstrom": {"Ge": [[2.609, 5.623, 2.364], [7.183, 13.645, 2.403], [3.55, 11.372, 9.105], [6.949, 5.662, 3.002], [9.246, 6.665, 1.325], [8.687, 1.123, 13.353], [11.985, 12.57, 13.116], [12.077, 1.839, 4.448], [7.574, 7.626, 10.821], [0.312, 8.002, 12.093], [14.214, 11.017, 7.358], [2.526, 8.631, 0.956], [1.562, 14.412, 9.823], [5.593, 1.551, 14.171], [13.481, 12.761, 4.071], [4.699, 13.73, 11.644], [14.427, 1.609, 2.306], [4.494, 4.956, 5.988], [5.802, 11.467, 6.314], [1.124, 11.775, 0.629], [12.357, 7.169, 6.628], [10.179, 4.928, 4.396], [14.105, 0.321, 7.126], [8.556, 11.166, 3.563], [3.003, 5.849, 11.033], [11.509, 9.724, 4.967], [6.34, 4.737, 9.805], [11.506, 2.697, 11.62]], "Sb": [[14.165, 10.472, 10.96], [6.197, 1.272, 5.048], [14.332, 3.807, 9.841], [4.53, 9.045, 3.815], [2.013, 7.115, 6.957], [5.277, 0.683, 8.643], [8.749, 12.958, 12.764], [10.195, 5.188, 9.685], [1.931, 1.288, 14.056], [9.13, 9.524, 12.963]], "Se": [[7.138, 11.412, 1.629], [6.429, 7.087, 8.883], [14.089, 13.404, 13.603], [10.424, 9.926, 2.855], [11.689, 4.89, 6.211], [10.049, 2.66, 3.607], [8.062, 4.601, 1.186], [0.811, 13.853, 5.232], [3.761, 1.356, 10.947], [5.081, 14.293, 3.206], [4.841, 13.729, 14.029], [13.476, 8.402, 4.884], [12.115, 5.044, 11.459], [3.801, 10.526, 1.302], [4.605, 7.639, 6.141], [3.366, 11.778, 11.45], [6.64, 8.599, 12.729], [0.036, 2.929, 0.378], [7.607, 1.273, 1.172], [10.354, 12.821, 0.385], [3.865, 2.949, 0.389], [1.228, 1.887, 8.098], [10.76, 13.452, 11.204], [6.815, 13.646, 6.745], [13.827, 13.134, 8.788], [10.674, 2.344, 13.811], [7.986, 5.413, 5.15], [6.906, 2.427, 12.424], [11.12, 6.331, 2.758], [1.771, 9.928, 8.687], [13.781, 6.642, 8.366], [1.39, 4.277, 11.92], [13.532, 1.614, 11.176], [10.351, 8.52, 6.657], [0.43, 9.247, 14.429], [11.781, 12.032, 5.639], [12.423, 0.137, 2.694], [8.309, 5.371, 11.483], [2.773, 5.269, 8.722], [7.392, 7.885, 2.25], [11.87, 1.046, 6.648], [5.669, 10.487, 8.473], [6.645, 13.492, 10.377], [4.043, 1.923, 6.121], [10.389, 7.388, 13.874], [12.633, 9.961, 8.948], [8.986, 13.488, 3.942], [14.083, 11.068, 2.623], [7.538, 10.048, 5.414], [2.126, 7.996, 3.326], [9.957, 2.564, 9.825], [5.067, 5.175, 11.894], [12.159, 10.253, 12.77], [14.05, 3.082, 4.133], [9.555, 8.891, 10.482], [3.571, 6.639, 0.309], [3.834, 11.302, 5.018], [1.822, 0.176, 2.038], [2.041, 4.928, 5.548], [2.705, 8.099, 11.58], [4.833, 4.705, 3.392], [3.206, 13.469, 7.97]]}}, "run_times": ["melt and quench on a learned NEP in LAMMPS, and an anneal on PET-MAD-S 1.6, 6 runs (100 atoms): 670 to 726 s each on 4 vCPUs (Intel Xeon).", "r²SCAN+rVV10 relaxation in VASP, 6 runs (100 atoms): 1,303 to 2,041 s each on 16 vCPUs (AMD EPYC).", "r²SCAN response to a field in VASP, 4 runs (100 atoms): 1,298 to 1,922 s each on 16 vCPUs (AMD EPYC, Intel Xeon).", "r²SCAN+rVV10 force constants in VASP, 4 runs (100 atoms): 630 to 994 s each on 16 vCPUs (AMD EPYC, Intel Xeon).", "r²SCAN+rVV10 elastic constants in VASP, 6 runs (100 atoms): 740 to 1,706 s each on 16 vCPUs (AMD EPYC, Intel Xeon).", "HSE06 levels in VASP, 4 runs (100 atoms): 155 to 251 s each on 16 vCPUs (AMD EPYC, Intel Xeon).", "r²SCAN optical spectrum in VASP, 4 runs (100 atoms): 351 to 763 s each on 16 vCPUs (AMD EPYC, Intel Xeon)."]}